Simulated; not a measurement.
{"formula": "Ca2Ni4Ge3", "space_group": "Cmce", "property": "band gap", "method": {"name": "HSE06, without phonons or spin–orbit coupling", "program": "dft", "known_error": "In our tests HSE06 closed several narrow gaps, of up to 0.3 eV, and an optical one of 0.75 eV. A zero can also be false where the real crystal has a lower symmetry."}, "values": {"band_gap_eV": 0.0}, "structure": {"cell": {"a": 5.453, "b": 14.658, "c": 6.949}, "sites": [["Ca", "8f", 0, 0.1018, 0.4079], ["Ni", "8e", 0.25, 0.4254, 0.25], ["Ni", "8f", 0, 0.1752, 0.0039], ["Ge", "4a", 0, 0, 0], ["Ge", "8e", 0.25, 0.2627, 0.25]], "relaxed_in": "r²SCAN", "starting_structure": "a guess, made by putting other elements into a known structure and scaling its cell"}, "ground_state": {"method": "r²SCAN", "program": "dft", "energy_above_hull_meV_per_atom": 108, "band_gap_eV": 0.0, "magnetic_order": "none"}, "run_times": {"this_property": ["HSE06 single point with band energies (18 atoms, 72 k-points, bands at 14 k-points): 2.0 min on 16 vCPUs (Intel Xeon)."]}}